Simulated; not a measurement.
{"reaction": "Ba(OAc)2 → Ba(OAc) + OAc", "what": "Loss of OAc from bis(acetato)barium as a radical, in the gas", "ligands": {"OAc": "acetato"}, "about": "Each species is calculated as one uncharged molecule in vacuum, in its lowest form found, whatever its form in a real solid, liquid or vapour. Molecules are chosen to fill series, and some have never been made.", "series": ["Loss of OAc from M(OAc)2 as a radical, in the gas", "Loss of X from BaX2 as a radical, in the gas"], "method": {"program": "The DFT code, in Gaussian basis sets, with all electrons and scalar relativity (X2C).", "structures": "Shapes, conformers and spins were searched with the learned potential OrbMol-v2. The lowest few of each spin were then relaxed in PBE0-D3(BJ), which also gave the harmonic vibrations. That used x2c-TZVPPall on C and H, and the energies' basis on other atoms.", "energies": "Single points on those structures, each with a search for lower electronic states, in x2c-TZVPPall (quadruple zeta from K on) with added diffuse functions, and with no counterpoise correction. Open shells are unrestricted, and so is a singlet where that lowers it. Each species has the spin that is lowest in ωB97M-V, which is the main method. ωB97M(2) is a double hybrid.", "CCSD(T)": "On restricted Hartree–Fock orbitals, in x2c-TZVPPall, plus MP2's change on going to x2c-QZVPPall with added diffuse functions. Hf to Hg instead have cc-pwCVTZ-PP and cc-pwCVQZ-PP, with core potentials. The valence is correlated, with any shells just under it, and the rest is frozen. It isn't extrapolated to a complete basis. Where CCSD(T)'s reference wasn't Hartree–Fock's lowest determinant, both runs of MP2 kept that reference, by maximum overlap. ", "thermal_terms": "An ideal gas at 1 bar, of rigid rotors with PBE0-D3(BJ)'s unscaled harmonic vibrations. The entropy of modes under about 100 cm⁻¹ is damped by Grimme's formula. Only one conformer counts, so entropies and free energies of floppy molecules are rough. All the methods share these terms, and the spin–orbit shift.", "charges_and_bond_orders": "Intrinsic charges and spin populations come from the DFT code's own form of intrinsic atomic orbitals, and bond orders are Wiberg–Mayer indices in similar orbitals.", "spin_orbit_coupling": "Its shift is that of self-consistent two-component PBE0, in a triple-zeta basis with spin–orbit core potentials on heavy atoms. A light degenerate radical has its first-order lowering instead, and a free F, Cl or Br atom has its hydride's shift plus that lowering (an atom's from the DFT code's built-in PBE atom)."}, "check_against_measurements": "This reaction counts as unchecked, as the check had too few cases like it. On 36 measured main-group bond enthalpies (nearly all to H, halogens or alkyls, and none of them to Ga or In), ωB97M-V is off by a mean of 10 kJ/mol (3.1%), and passes the marks that were set beforehand.", "check_of_the_search": "Of 139 random reactions that were searched again, with 2.5 times the effort and other random starts, 0 of 263 species and 2 of 32 saddles came out over 4 kJ/mol lower. The largest fall in a barrier was 41 kJ/mol (13%). The reaction enthalpies moved by a mean of 0.1 kJ/mol (0.04%). That leaves out 1 whose repeat hadn't ended.", "doubts": ["Some of these results are doubtful; see the notes after them."], "products_less_reactants": {"enthalpy_at_298_K_kJ_per_mol": {"ωB97M-V": 534.8, "PBE0-D3(BJ)": 497.7, "r²SCAN-D4": 484.9, "ωB97M(2)": 516.1, "CCSD(T)": 521.1}, "agreement": "The 5 values agree on its sign. They span 50 kJ/mol, or 9% of ωB97M-V's.", "its_parts_kJ_per_mol": {"ωB97M-V electronic energy": 543.6, "spin–orbit shift": 0.0, "PBE0-D3(BJ) zero-point energy": -7.0, "heating to 298 K": -1.8}, "PBE0-D3(BJ)_entropy_at_298_K_J_per_mol_K": 164, "ωB97M-V_Gibbs_energy_at_1_bar_kJ_per_mol": {"298 K": 486, "500 K": 450, "700 K": 413}, "D3(BJ)_dispersion's_part_of_PBE0's_value_kJ_per_mol": 4.7}, "the_broken_bond_in_PBE0-D3(BJ)": {"ligand": "OAc", "binds": "by 2 of its 2 possible donor atoms", "distances_Å": {"Ba–O": [2.576, 2.587]}, "sum_of_those_bonds'_orders": 0.25, "ligand's_intrinsic_charge_e": -0.94, "ligand's_Bader_charge_e": -0.85, "electronic_energy_to_part_the_unrelaxed_fragments_kJ_per_mol": 529, "their_relaxation_afterwards_kJ_per_mol": {"the rest": -3, "the ligand": -21}}, "ceilings_on_the_rate": {"method": "A rough ceiling, as no path was searched: the equilibrium constant, times the rate at which the two products would rejoin if every collision of hard spheres 5 Å across did so, and at most kT/h. A barrier to rejoining, a change of spin or the need to line up makes the real rate lower, perhaps by powers of ten. It's the forward rate alone, in the high-pressure limit, so a small molecule at a reactor's pressure can be far slower, and a surface far faster. The rates aren't checked against measurements, and an error of 10 kJ/mol changes one 8-fold at 300 °C. The methods share their entropies, whose error can be tenfold too, and isn't in the spread.", "200 °C": {"log10_of_the_rate_per_s": {"ωB97M-V": -40.4, "PBE0-D3(BJ)": -36.3, "r²SCAN-D4": -34.9, "ωB97M(2)": -38.3, "CCSD(T)": -38.9}, "spread_across_methods_in_powers_of_ten": 5.5, "in_ωB97M-V": {"set_by": "the products' parting", "ΔH_kJ_per_mol": 533, "log10_of_the_prefactor_of_exp(−ΔH/RT)_per_s": 18.4}}, "300 °C": {"log10_of_the_rate_per_s": {"ωB97M-V": -30.0, "PBE0-D3(BJ)": -26.7, "r²SCAN-D4": -25.5, "ωB97M(2)": -28.3, "CCSD(T)": -28.8}, "spread_across_methods_in_powers_of_ten": 4.6, "in_ωB97M-V": {"set_by": "the products' parting", "ΔH_kJ_per_mol": 531, "log10_of_the_prefactor_of_exp(−ΔH/RT)_per_s": 18.4}}, "400 °C": {"log10_of_the_rate_per_s": {"ωB97M-V": -22.8, "PBE0-D3(BJ)": -19.9, "r²SCAN-D4": -18.9, "ωB97M(2)": -21.3, "CCSD(T)": -21.7}, "spread_across_methods_in_powers_of_ten": 3.9, "in_ωB97M-V": {"set_by": "the products' parting", "ΔH_kJ_per_mol": 530, "log10_of_the_prefactor_of_exp(−ΔH/RT)_per_s": 18.4}}}, "species": [{"species": "Ba(OAc)2", "name": "bis(acetato)barium", "formula": "C4H6BaO4", "spin": "singlet", "starts_relaxed": {"by the learned potential": 32, "by DFT, until clearly higher": 1}, "in_PBE0-D3(BJ)": {"bonds_to_the_centre": [{"ligand": "OAc", "count": 2, "binds": "by 2 of its 2 possible donor atoms", "distances_Å": {"Ba–O": [2.576, 2.587]}, "sum_of_those_bonds'_orders": 0.25, "ligand's_intrinsic_charge_e": -0.94}], "angles_degrees": {"O–Ba–O": [51, 143, 146]}, "centre's_charge_e": {"intrinsic": 1.89, "Bader": 1.71}, "dipole_moment_D": 0.14, "highest_filled_level_eV": -7.33, "orbital_gap_eV": 6.39, "zero_point_energy_kJ_per_mol": 264.0, "entropy_at_298_K_J_per_mol_K": 467, "strongest_harmonic_infrared_bands_[cm⁻¹,km/mol]": [[243, 161], [674, 164], [1456, 503], [1487, 442], [1587, 745]], "atoms_Å": "Ba 0.000 0.000 0.000; O -2.533 -0.268 -0.384; C -2.590 0.708 -1.188; C -3.925 1.076 -1.776; O -1.578 1.398 -1.499; H -4.418 1.773 -1.094; H -4.559 0.197 -1.871; H -3.799 1.575 -2.735; O 2.222 -1.309 0.157; C 2.536 -0.774 1.259; C 3.826 -1.182 1.918; O 1.801 0.073 1.845; H 3.610 -1.987 2.625; H 4.247 -0.351 2.481; H 4.535 -1.556 1.182"}}, {"species": "Ba(OAc)", "name": "(acetato)barium", "formula": "C2H3BaO2", "spin": "doublet", "⟨S²⟩_in_ωB97M-V": 0.75, "starts_relaxed": {"by the learned potential": 24, "by DFT, until clearly higher": 3}, "in_PBE0-D3(BJ)": {"bonds_to_the_centre": [{"ligand": "OAc", "count": 1, "binds": "by 2 of its 2 possible donor atoms", "distances_Å": {"Ba–O": [2.506, 2.507]}, "sum_of_those_bonds'_orders": 0.29, "ligand's_intrinsic_charge_e": -0.97}], "angles_degrees": {"O–Ba–O": [52]}, "centre's_charge_e": {"intrinsic": 0.97, "Bader": 0.84}, "centre's_intrinsic_spin_population": 0.96, "dipole_moment_D": 0.73, "highest_filled_level_eV": -3.23, "orbital_gap_eV": 1.87, "zero_point_energy_kJ_per_mol": 132.0, "entropy_at_298_K_J_per_mol_K": 345, "strongest_harmonic_infrared_bands_[cm⁻¹,km/mol]": [[686, 78], [1449, 41], [1461, 141], [1498, 359], [1576, 112]], "atoms_Å": "Ba 0.000 0.000 0.000; O -2.312 0.864 0.436; C -2.095 1.948 -0.179; C -3.199 2.956 -0.300; O -0.975 2.195 -0.714; H -3.733 2.764 -1.234; H -2.792 3.964 -0.349; H -3.905 2.854 0.522"}}, {"species": "OAc", "name": "the neutral radical of the acetato ligand", "formula": "C2H3O2", "smiles": "CC([O])=O", "spin": "doublet", "⟨S²⟩_in_ωB97M-V": 0.757}], "notes_on_the_results": {"doubts": ["The DFT code warned of OAc in CCSD(T) (other roots, reference not lowest), so that method's value is less sure."]}, "run_times": ["search over shapes, conformers and spins, with the learned potential OrbMol-v2, 3 runs (7 to 15 atoms): 19 to 59 s each on 4 vCPUs (AMD EPYC, Intel Xeon).", "PBE0-D3(BJ) relaxations and vibrations, in the DFT code (15 atoms): 235 s on 8 vCPUs (AMD EPYC).", "single points in four functionals, with PBE0's charges and bond orders, in the DFT code (15 atoms): 214 s on 8 vCPUs (Intel Xeon).", "PBE0-D3(BJ) relaxations and vibrations, in the DFT code, 2 runs (7 to 8 atoms): 73 to 625 s each on 4 vCPUs (AMD EPYC).", "single points in four functionals, with PBE0's charges and bond orders, in the DFT code, 2 runs (7 to 8 atoms): 21 to 378 s each on 4 vCPUs (AMD EPYC).", "PBE0 single points without and with spin–orbit coupling, in the DFT code (15 atoms): 11 s on 8 vCPUs (AMD EPYC).", "CCSD(T) in a triple-zeta basis, and MP2 in a quadruple-zeta one, in the DFT code, 2 runs (8 to 15 atoms): 264 to 627 s each on 16 vCPUs (AMD EPYC).", "PBE0 single points without and with spin–orbit coupling, in the DFT code, 2 runs (7 to 8 atoms): 17 to 90 s each on 4 vCPUs (AMD EPYC).", "CCSD(T) in a triple-zeta basis, and MP2 in a quadruple-zeta one, in the DFT code, 2 runs (7 atoms): 58 to 77 s each on 8 vCPUs (AMD EPYC, Intel Xeon).", "PBE0-D3(BJ) single points of the two unrelaxed fragments, in the DFT code (8 atoms): 28 s on 4 vCPUs (AMD EPYC)."]}